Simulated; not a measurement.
{"formula": "Ca4Co2NiC5", "space_group": "C2/m", "property": "electric field gradients and quadrupole couplings", "method": {"name": "r²SCAN", "program": "our DFT code", "known_error": "In our tests on 74 crystals, none a known magnet or with a U, 83 quadrupole couplings lay typically 10% from the measured ones, but small ones can be far off, and in four salts with nearly degenerate d orbitals Fe's Mössbauer splittings were mostly 1.6 to 3 times too large."}, "notes": ["The gradients are for atoms at rest. Vzz is the tensor's principal value of largest size. A coupling is the size of eQVzz/h, for the isotope's tabulated quadrupole moment Q (Stone, IAEA, INDC(NDS)-0833, 2021). A site's number counts its element's sites in the structure's order.", "The gradient at Ni is less sure than the known error says. In our repeats of gradients over 0.3 × 10²¹ V/m² that passed our other checks, our DFT code's and VASP's sizes differed by over a quarter at 17 of 48 sites of Ni and 12 of 44 of Ir, against 4% of all others.", "The gradients are those of the magnetic state, whose order, uneven filling of the orbitals or slight distortion can give a site a gradient or an asymmetry that the structure's symmetry forbids. Where it makes a site's atoms differ, the largest is given. An NQR line leaves out the hyperfine field of that order, which would split it.", "The remaining notes are on the crystal's structure and ground state.", "r²SCAN puts the magnetic metals Cr, Fe and Co too low in energy beside many of their compounds, so one that has been made can seem unstable, most of all where that element is among its competing phases.", "r²SCAN can give a metal moments that are too large, or that the real one lacks, and can choose the wrong order."], "caution": "Some of these results are doubtful; see the notes after them.", "values": {"sites": {"Ca1": {"Vzz_1e21_V_per_m2": 2.47, "asymmetry": 0.87, "isotope": "43Ca", "quadrupole_coupling_size_MHz": 2.44, "highest_NQR_line_MHz": 0.48}, "Ca2": {"Vzz_1e21_V_per_m2": -3.58, "asymmetry": 0.41, "isotope": "43Ca", "quadrupole_coupling_size_MHz": 3.53, "highest_NQR_line_MHz": 0.744}, "Co": {"Vzz_1e21_V_per_m2": -11.5, "asymmetry": 0.06, "Vzz_axis": "towards a neighbouring C", "isotope": "59Co", "quadrupole_coupling_size_MHz": 117, "highest_NQR_line_MHz": 25.0}, "Ni": {"Vzz_1e21_V_per_m2": 6.16, "asymmetry": 0.13, "isotope": "61Ni", "quadrupole_coupling_size_MHz": 24.1, "highest_NQR_line_MHz": 12.1}, "C1": {"Vzz_1e21_V_per_m2": 3.4, "asymmetry": 0.64}, "C2": {"Vzz_1e21_V_per_m2": -4.45, "asymmetry": 0.01}, "C3": {"Vzz_1e21_V_per_m2": -5.42, "asymmetry": 0.0}}}, "structure": {"cell": {"a": 11.027, "b": 3.697, "c": 9.854, "beta": 112.33}, "sites": [["Ca", "4i", 0.1004, 0, 0.4002], ["Ca", "4i", 0.256, 0, 0.8362], ["Co", "4i", 0.4592, 0, 0.161], ["Ni", "2a", 0, 0, 0], ["C", "2b", 0, 0.5, 0], ["C", "4i", 0.3281, 0, 0.3882], ["C", "4i", 0.3981, 0, 0.3081]], "relaxed_in": "r²SCAN", "starting_structure": "a calculated one, made by putting other elements into a structure from the Materials Project or the Crystallography Open Database and relaxing it with the learned potential PET-OMat"}, "ground_state": {"method": "r²SCAN", "program": "our DFT code", "energy_above_hull_meV_per_atom": 66, "magnetic_order": "antiferromagnetic", "kind_of_order_is_decided_in_this_method": false}, "notes_on_the_results": {"notes": ["By Löwdin's projections, Co's d orbitals hold 7.87 electrons, and dxy + dx²−y² − (dxz + dyz)/2 − dz² is +0.38, with z along the axis of Vzz. These counts move charge from anions to cations, so they compare only between sites with like neighbours, and to about 0.03 electron. A positive imbalance makes Vzz more positive, but uneven p orbitals, which aren't counted, often outweigh it.", "At Ca1, Ca2, Ni, C1, C2 and C3, a coarser mesh of k-points may change the gradient by up to a quarter, or by 0.04 × 10²¹ V/m² where it is small.", "Where the asymmetry is near 1, Vzz's sign and axis say little.", "The remaining notes are on the crystal's structure and ground state.", "The magnetic order is undecided, since the lowest states are too close to rank with confidence."]}, "run_times": {"this_property": ["Our DFT code, r²SCAN single point with electric field gradients, 2 runs (24 atoms, spin-polarised): 2.6 min (300 k-points) and 3.5 min (540 k-points) on 16 vCPUs (AMD EPYC).", "Our DFT code, r²SCAN single point (24 atoms, 375 k-points, spin-polarised): 3.0 min on 16 vCPUs (AMD EPYC).", "Together these used 2.4 vCPU-hours."]}}